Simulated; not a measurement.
{"formula": "Zn3Fe9(PO4)8", "space_group": "P-1", "property": "refractive index and optical absorption", "method": {"name": "r²SCAN+U by independent particles, moved to HSE06's gap, without excitons, local fields, phonons or spin–orbit coupling", "program": "dft", "known_error": "We have no test on magnets, and in our tests on 54 other crystals with direct gaps over 1.2 eV, it missed the refractive index measured below the gap by 3% on average."}, "notes": ["In a magnet one shift for all transitions is crude, and those within an ion's own shell, which colour many such crystals, are missing.", "The onsets share the error of HSE06's gap. In our tests on 44 magnetic insulators of 3d metals, HSE06 missed the measured gap, mostly an edge of absorption, by 0.7 eV on average, and was usually too wide.", "The remaining notes are on the crystal's structure and ground state.", "In our tests on oxides, the gap in r²SCAN with a U missed measured ones by 0.5 eV on average, and was about as often too wide as too narrow.", "r²SCAN+U can choose the wrong magnetic order, or give one to a crystal that really has none."], "caution": "The crystal's structure or ground state is in some doubt; see the notes after the results.", "structure": {"cell": {"a": 6.041, "b": 9.523, "c": 10.443, "alpha": 89.88, "beta": 89.14, "gamma": 89.81}, "sites": [["Zn", "1a", 0, 0, 0], ["Zn", "2i", -0.0006, 0.7499, 0.5003], ["Fe", "1c", 0, 0.5, 0], ["Fe", "2i", 0.2616, 0.2599, 0.7818], ["Fe", "2i", 0.265, 0.491, 0.2822], ["Fe", "2i", 0.2648, 0.9895, 0.283], ["Fe", "2i", 0.2654, 0.7607, 0.7817], ["P", "2i", 0.2372, 0.0352, 0.5987], ["P", "2i", 0.2367, 0.2134, 0.0994], ["P", "2i", 0.2372, 0.5353, 0.599], ["P", "2i", 0.2412, 0.7172, 0.0998], ["O", "2i", 0.0265, 0.6094, 0.6607], ["O", "2i", 0.0267, 0.1097, 0.6599], ["O", "2i", 0.0269, 0.1397, 0.1615], ["O", "2i", 0.0325, 0.6436, 0.1629], ["O", "2i", 0.2189, 0.3739, 0.1024], ["O", "2i", 0.2235, 0.8774, 0.1033], ["O", "2i", 0.2209, 0.3751, 0.6021], ["O", "2i", 0.2207, 0.8749, 0.602], ["O", "2i", 0.2463, 0.0949, 0.4616], ["O", "2i", 0.2458, 0.595, 0.4619], ["O", "2i", 0.2443, 0.1548, 0.9622], ["O", "2i", 0.2484, 0.6594, 0.9626], ["O", "2i", 0.4278, 0.5891, 0.6814], ["O", "2i", 0.4273, 0.0889, 0.6813], ["O", "2i", 0.428, 0.1601, 0.1817], ["O", "2i", 0.4326, 0.6615, 0.1811]], "relaxed_in": "r²SCAN+U (U = 2.5 eV on Fe)", "starting_structure": "a calculated one from the Materials Project"}, "values": {"refractive_index_at_long_wavelengths": 1.74, "electronic_permittivity": 3.01, "refractive_index_at_589_nm": 1.76, "refractive_index_at_589_nm_by_polarisation": {"at 41° from a": 1.73, "at 4° from b": 1.77, "at 40° from c": 1.77}, "birefringence_at_long_wavelengths": 0.039, "birefringence_at_589_nm": 0.04, "abbe_number": 51, "onset_of_direct_absorption_at_1_per_μm_eV": 4.28, "onset_above_band_gap_eV": 0.53, "onset_of_direct_absorption_at_10_per_μm_eV": 6.09, "direct_absorption_at_589_nm_per_μm": 0, "efficiency_of_an_ideal_solar_cell_0.5_μm_thick_by_direct_absorption_percent": 0.0}, "ground_state": {"method": "r²SCAN+U", "program": "dft", "energy_above_hull_meV_per_atom": 6, "magnetic_order": "ferrimagnetic", "kind_of_order_is_decided_in_this_method": false}, "notes_on_the_results": {"notes": ["Every transition is moved up by 0.66 eV, which makes the least direct gap 3.75 eV, as in HSE06. That is also its band gap. The calculated cell is nearly 2 copies of a smaller one, whose bands it folds together, so the least direct gap here may be an indirect gap of that smaller cell.", "The transition across r²SCAN+U's least direct gap, at Γ in this cell's folded zone, is weak: its Kane energy 2|p|²/m is 0.03 eV, as a mean over polarisations. That is summed over the 5 transitions within about 0.03 eV of the lowest. The first transition at that point whose mean Kane energy is 1 eV or more lies 2.49 eV higher.", "Direct absorption that is under 1 per μm, but can still matter in a thick piece, begins at the least direct gap of 3.75 eV.", "Some polarisation reaches 1 per μm at 4.03 eV, and each has done so by 5.25 eV. But they don't all reach it at once until 5.45 eV.", "The remaining notes are on the crystal's structure and ground state.", "The magnetic order is undecided, since most of the net moment is that of Fe spins, alone or in chains or layers, on which the other spins' couplings largely cancel, and no order was obtained that differs only in that these alternate."]}, "run_times": {"this_property": ["HSE06 single point with band energies (52 atoms, 8 k-points, bands at 4 k-points, spin-polarised): 4.2 min on 32 vCPUs (Intel Xeon).", "r²SCAN+U single point with independent-particle optics (52 atoms, 64 k-points, 390 bands, k·p interpolation between the k-points, spin-polarised): 4.7 min on 16 vCPUs (AMD EPYC).", "r²SCAN+U single point with independent-particle optics (52 atoms, 64 k-points, 1 k-point for the optics, 121 empty bands, spin-polarised): 8.8 min on 16 vCPUs (AMD EPYC).", "Together these used 5.8 vCPU-hours."]}}